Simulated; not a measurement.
{"formula": "NaCaB5O6(OH)6·5H2O", "space_group": "P-1", "property": "the elastic constants, and the bulk, shear and Young's moduli", "method": {"name": "small strains, starting from the crystal as relaxed in LDA", "program": "our DFT code", "run_in": "LDA", "as_run": ["Our DFT code strained the relaxed crystal, in LDA."], "in_general": "The cell is strained slightly along each independent direction, its atoms are relaxed, and the elastic constants are read from the stresses, in the ground state's own method and magnetic order. The moduli are Hill's means for a dense polycrystal at 0 K. They say how a perfect crystal gives at first, and nothing of when it yields or breaks. Our DFT code, VASP or ABINIT gives the forces and stresses, and our own scripts fit the constants to them. Outside our DFT code they also relax the atoms, and they correct VASP's stress for its cutoff."}, "notes": ["Our DFT code strained the relaxed crystal, in LDA."], "values": {"bulk_modulus_in_GPa": 58, "shear_modulus_in_GPa": 27, "Young's_modulus_in_GPa": 71}, "structure": {"cell": {"a": 6.413, "b": 8.44, "c": 12.402, "alpha": 105.04, "beta": 90.77, "gamma": 107.71}, "sites": [["Na", "2i", 0.2494, 0.4706, -0.0003], ["Ca", "2i", 0.294, 0.1443, 0.5261], ["H", "2i", 0.0238, 0.7784, 0.5605], ["H", "2i", 0.1046, 0.5967, 0.8444], ["H", "2i", 0.0581, 0.0819, 0.7074], ["H", "2i", 0.0959, 0.0874, 0.9197], ["H", "2i", 0.1264, 0.147, 0.0943], ["H", "2i", 0.1173, 0.4176, 0.3342], ["H", "2i", 0.1151, 0.8277, 0.8267], ["H", "2i", 0.1593, 0.4337, 0.6315], ["H", "2i", 0.3016, 0.0749, 0.7309], ["H", "2i", 0.3511, 0.1886, 0.9743], ["H", "2i", 0.3009, 0.5848, 0.5134], ["H", "2i", 0.3268, 0.7952, 0.0948], ["H", "2i", 0.334, 0.7922, 0.96], ["H", "2i", 0.4186, 0.5376, 0.6504], ["H", "2i", 0.381, 0.3504, 0.7984], ["H", "2i", 0.492, 0.4463, 0.1837], ["B", "2i", 0.1041, 0.6399, 0.2251], ["B", "2i", 0.2261, 0.7607, 0.4321], ["B", "2i", 0.2017, 0.1901, 0.2723], ["B", "2i", 0.3334, 0.9446, 0.2979], ["B", "2i", 0.4268, 0.8221, 0.7734], ["O", "2i", 0.0048, 0.4925, 0.8659], ["O", "2i", 0.0571, 0.115, 0.1644], ["O", "2i", 0.0756, 0.8367, 0.4993], ["O", "2i", 0.0944, 0.6183, 0.3311], ["O", "2i", 0.1246, 0.311, 0.3515], ["O", "2i", 0.1894, 0.182, 0.9841], ["O", "2i", 0.2168, 0.792, 0.2057], ["O", "2i", 0.1984, 0.0568, 0.3264], ["O", "2i", 0.2188, 0.1519, 0.7137], ["O", "2i", 0.2441, 0.7654, 0.8257], ["O", "2i", 0.3012, 0.4446, 0.5964], ["O", "2i", 0.3561, 0.6968, 0.4943], ["O", "2i", 0.3836, 0.8957, 0.3951], ["O", "2i", 0.4035, 0.7704, 0.0244], ["O", "2i", 0.4283, 0.2706, 0.2433], ["O", "2i", 0.4622, 0.9701, 0.7432], ["O", "2i", 0.4801, 0.4581, 0.8525]], "relaxed_in": "LDA", "starting_structure": "a measured one from the Crystallography Open Database"}, "notes_on_the_results": {"notes": ["Elastic constants in GPa (atoms relaxed under strains of about 1%, x along a and y in the plane of a and b): C₁₁ = 111, C₁₂ = 31.7, C₁₃ = 34.9, C₂₂ = 125, C₂₃ = 40.5, C₃₃ = 89.1, C₄₄ = 25.8, C₅₅ = 20.7, C₆₆ = 25.3, C₁₄ = −1.0, C₁₅ = 0.0, C₁₆ = 4.8, C₂₄ = −11.5, C₂₅ = −0.2, C₂₆ = 8.1, C₃₄ = −3.6, C₃₅ = −2.2, C₃₆ = 4.5, C₄₅ = 4.7, C₄₆ = 1.0, C₅₆ = −2.0.", "A polycrystal, by Hill's mean: bulk modulus 58.4 GPa, shear modulus 27.4 GPa, Young's modulus 71.0 GPa, Poisson's ratio 0.30."]}, "run_times": {"this_calculation": ["Our DFT code, LDA relaxation in a fixed cell for the elastic constants, 13 runs (80 atoms, 40 k-points): from 39 s (1 step) to 92 s (7 steps) on 16 vCPUs, summing to 14 min."]}}